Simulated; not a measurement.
{"formula": "TiO2", "space_group": "Pbcn", "property": "Bader charges", "method": {"name": "r²SCAN, with Bader's analysis of the density", "program": "our DFT code", "known_error": "In our tests on over 100 crystals, our DFT code's and VASP's mean charges of an element differed by 0.01 e in the median, and by about 0.3 e at most, in perchlorates, where our DFT code's match a calculation with all the electrons."}, "notes": ["A Bader charge is not an oxidation state: in a salt it's usually smaller, and in an alloy it also counts how the atoms share the space.", "Our own script averages the atoms' charges, and gives any maximum of the density on a bond between two like atoms of a non-metal or metalloid to those atoms.", "The remaining notes are on the crystal's structure and ground state.", "A crystal with this formula and space group has been made, but this one began from another, predicted structure, and needn't have the same arrangement of atoms.", "The gap in r²SCAN is typically 20 to 30% too narrow, by our tests."], "structure": {"cell": {"a": 4.543, "b": 5.512, "c": 14.862}, "sites": [["Ti", "4c", 0, 0.039, 0.25], ["Ti", "8d", -0.0001, 0.3581, 0.0839], ["O", "8d", 0.2073, 0.3687, 0.5299], ["O", "8d", 0.2147, 0.0887, 0.3626], ["O", "8d", 0.2258, 0.3355, 0.1955]], "relaxed_in": "r²SCAN", "starting_structure": "a calculated one from the Materials Project"}, "values": {"mean_charges_e": {"Ti": 2.38, "O": -1.19}, "mean_basin_volumes_Å3": {"Ti": 6.9, "O": 12.1}}, "ground_state": {"method": "r²SCAN", "program": "our DFT code", "energy_above_hull_meV_per_atom": 16, "magnetic_order": "none"}, "notes_on_the_results": {"notes": ["The remaining notes are on the crystal's structure and ground state.", "The crystal lies 16 meV per atom above another structure of this formula, a measured one (COD 7206075) in space group I4_1/amd."]}, "run_times": {"this_property": ["Our DFT code, r²SCAN single point with Bader charges (36 atoms, 112 k-points): 24 s on 16 vCPUs (Intel Xeon)."]}}